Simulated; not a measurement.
{"material": "amorphous Si₀.₆Zr₀.₄O₁.₂₂N₀.₅₂ on 4H-SiC", "family": "amorphous insulators on GaN and silicon carbide", "design": {"channel": "4H-SiC", "host": "Si", "guest": "Zr", "share": 0.4, "nitrogen": 0.3}, "what": "one cell of amorphous Si₀.₆Zr₀.₄O₁.₂₂N₀.₅₂", "formula": "Zr17N22O51Si25", "method": "Quenched from the melt with the learned potential PET-MAD, which also gave the vibrations, and relaxed with its cell in r²SCAN (our DFT code). The gap with vibrations is from one snapshot, so its difference from the gap at rest is noisy. A gap is at Γ. It passes over one filled level for every 20 anions, and up to as many empty ones that are spread over fewer than ten atoms. The optical permittivity is from r²SCAN in VASP.", "check_against_measurements": {"summary": "Barriers for holes were compared with 18 photoemission values from three groups, mostly of simple oxides on GaN. A change of insulator within one group's values was 0.63 eV off, against 1.03 eV for predicting no change, but among the metal oxides alone it was hardly better than predicting no change. Barriers for electrons failed the same check (1.6 eV off, no better than no change), and oxynitrides, the interface's own dipole and the other properties are unchecked.", "properties": {"barrier for holes": {"bar": "missed, with an error in a change of 0.63 eV, where 0.5 was allowed and predicting no change gives 1.03", "least_change_taken_as_resolved": "0.65 eV"}}, "failed": {"barrier for electrons": "an error in a change of 1.63 eV, against a bar of 0.50 and 1.60 for predicting no change"}}, "caveats": ["The hybrid's gaps of these glasses can miss those of real films by about 2 eV either way. Silica's is 9.9 eV against a measured 8.9 (Afanas'ev and Stesmans, 2000), and MgO's barriers on GaN are 2.3 eV for holes and 0.1 for electrons, against a measured 1.2 and 2.8 (Supardan and colleagues, 2019)."], "caution": "Some of these results are doubtful; see the notes after them.", "quench_ps": 14.1, "partly_crystallised": false, "density_g_cm3": 3.701, "optical_permittivity_zz": 3.713, "gap_ev": {"r2scan": 3.365, "hse06": 4.294, "dielectric_dependent_pbe0": 5.22, "dielectric_dependent_pbe0_with_vibrations": 4.86}, "cations": {"Si": {"anions_around": 4.0, "median_bond_angstrom": 1.66}, "Zr": {"anions_around": 6.412, "median_bond_angstrom": 2.158}}, "largest_force_left_ev_angstrom": 0.04, "structure_from_learned_potential": {"lattice_angstrom": [[11.484, 0.0, 0.0], [0.0, 11.484, 0.0], [0.0, 0.0, 11.484]], "sites_fractional": [["Zr", 0.6822, 0.1912, 0.4887], ["Si", 0.5723, 0.0254, 0.2765], ["Si", 0.7942, 0.4343, 0.8063], ["Si", 0.0373, 0.414, 0.2804], ["Si", 0.5201, 0.9023, 0.8159], ["O", 0.7225, 0.7561, 0.0864], ["O", 0.139, 0.5976, 0.992], ["N", 0.7444, 0.9741, 0.9836], ["Zr", 0.8641, 0.6943, 0.157], ["O", 0.4007, 0.8381, 0.7736], ["O", 0.8963, 0.459, 0.521], ["N", 0.359, 0.6123, 0.1168], ["Si", 0.2636, 0.7196, 0.4686], ["O", 0.0838, 0.1272, 0.5458], ["O", 0.2168, 0.2192, 0.8558], ["O", 0.1929, 0.0022, 0.292], ["O", 0.1994, 0.9407, 0.7537], ["O", 0.9995, 0.5526, 0.299], ["O", 0.4508, 0.2771, 0.2399], ["Si", 0.5877, 0.3708, 0.6435], ["O", 0.9999, 0.9306, 0.9906], ["Zr", 0.9293, 0.0346, 0.5307], ["Si", 0.6424, 0.3618, 0.0083], ["Si", 0.7736, 0.8869, 0.3227], ["O", 0.637, 0.8997, 0.2948], ["O", 0.7885, 0.5443, 0.1674], ["Zr", 0.0431, 0.5784, 0.4788], ["N", 0.2323, 0.6825, 0.7609], ["O", 0.1067, 0.2041, 0.1822], ["Si", 0.8728, 0.6921, 0.8453], ["O", 0.988, 0.049, 0.3547], ["Zr", 0.0759, 0.7716, 0.9721], ["Si", 0.7665, 0.4544, 0.4645], ["O", 0.6649, 0.4271, 0.7472], ["O", 0.7201, 0.587, 0.4723], ["N", 0.9225, 0.7006, 0.5456], ["N", 0.3607, 0.1321, 0.6364], ["Zr", 0.384, 0.5739, 0.7204], ["N", 0.0051, 0.7315, 0.783], ["Zr", 0.4019, 0.7702, 0.0317], ["O", 0.0842, 0.499, 0.6271], ["Si", 0.789, 0.7073, 0.487], ["N", 0.784, 0.8045, 0.8552], ["Si", 0.4141, 0.5104, 0.0148], ["Zr", 0.1288, 0.5507, 0.8001], ["N", 0.9092, 0.3478, 0.7638], ["O", 0.1362, 0.7372, 0.5502], ["O", 0.7762, 0.3968, 0.3363], ["N", 0.3279, 0.3852, 0.012], ["Zr", 0.1859, 0.6031, 0.169], ["Si", 0.2639, 0.8235, 0.7945], ["O", 0.4297, 0.5981, 0.9003], ["O", 0.7038, 0.8049, 0.5388], ["N", 0.9423, 0.3652, 0.1775], ["O", 0.6593, 0.1266, 0.3278], ["O", 0.8578, 0.1981, 0.5408], ["Si", 0.4222, 0.1902, 0.3502], ["Zr", 0.3407, 0.2955, 0.5611], ["O", 0.7999, 0.9688, 0.4324], ["O", 0.8294, 0.1534, 0.896], ["N", 0.5485, 0.8387, 0.9474], ["O", 0.0625, 0.7463, 0.1509], ["O", 0.5472, 0.4613, 0.0368], ["N", 0.0543, 0.3404, 0.4061], ["N", 0.3688, 0.8992, 0.155], ["Zr", 0.0031, 0.3215, 0.5882], ["O", 0.6037, 0.8505, 0.7158], ["O", 0.8658, 0.8946, 0.2136], ["Si", 0.9399, 0.2311, 0.8512], ["Si", 0.3057, 0.329, 0.8732], ["Si", 0.018, 0.774, 0.6349], ["N", 0.6046, 0.2275, 0.9637], ["O", 0.0072, 0.1299, 0.773], ["N", 0.5334, 0.0494, 0.7918], ["O", 0.315, 0.1282, 0.1356], ["O", 0.8341, 0.5695, 0.7904], ["O", 0.0098, 0.27, 0.9709], ["Si", 0.6802, 0.9167, 0.6214], ["Zr", 0.8675, 0.9768, 0.8573], ["Si", 0.5037, 0.1046, 0.6585], ["Zr", 0.719, 0.1242, 0.0657], ["O", 0.3098, 0.8314, 0.3926], ["N", 0.2713, 0.4492, 0.7911], ["O", 0.8032, 0.7472, 0.3463], ["O", 0.4286, 0.2665, 0.8332], ["O", 0.9178, 0.6716, 0.9841], ["N", 0.6748, 0.3648, 0.5266], ["N", 0.5597, 0.0553, 0.1346], ["O", 0.0055, 0.9118, 0.6275], ["O", 0.4973, 0.2286, 0.4633], ["O", 0.5898, 0.2227, 0.6603], ["N", 0.4539, 0.427, 0.6295], ["Si", 0.8031, 0.4092, 0.2001], ["Si", 0.4175, 0.0366, 0.0987], ["Si", 0.4979, 0.1568, 0.8927], ["Zr", 0.1892, 0.1173, 0.7168], ["N", 0.8986, 0.1277, 0.1304], ["O", 0.5937, 0.0257, 0.5669], ["O", 0.7939, 0.9861, 0.6718], ["O", 0.7574, 0.415, 0.9419], ["N", 0.2871, 0.2399, 0.3844], ["N", 0.4337, 0.0386, 0.3364], ["O", 0.4104, 0.0649, 0.9603], ["Si", 0.3207, 0.9401, 0.2966], ["Si", 0.9867, 0.2427, 0.1084], ["O", 0.2002, 0.6303, 0.3743], ["O", 0.2511, 0.8211, 0.9422], ["Si", 0.6954, 0.8364, 0.9725], ["Zr", 0.2938, 0.292, 0.1672], ["Zr", 0.1255, 0.1688, 0.3752], ["Zr", 0.0033, 0.002, 0.183], ["O", 0.3541, 0.6616, 0.5567], ["O", 0.1789, 0.2897, 0.6317], ["O", 0.1667, 0.4318, 0.2123], ["O", 0.7119, 0.3241, 0.1315]]}, "structure_after_r2scan": {"lattice_angstrom": [[11.732, 0.024, 0.12], [0.024, 11.32, -0.029], [0.12, -0.029, 11.411]], "sites_fractional": [["Zr", 0.6836, 0.1907, 0.486], ["Si", 0.5733, 0.0249, 0.278], ["Si", 0.7893, 0.436, 0.8052], ["Si", 0.0374, 0.4127, 0.2791], ["Si", 0.5212, 0.9001, 0.8187], ["O", 0.7246, 0.7556, 0.0833], ["O", 0.1346, 0.5914, 0.989], ["N", 0.7401, 0.9777, 0.978], ["Zr", 0.8631, 0.6973, 0.1529], ["O", 0.4007, 0.8342, 0.7888], ["O", 0.8988, 0.4571, 0.5225], ["N", 0.3525, 0.6157, 0.1135], ["Si", 0.262, 0.7172, 0.4719], ["O", 0.0788, 0.1276, 0.5407], ["O", 0.2217, 0.216, 0.8592], ["O", 0.207, 0.0029, 0.3089], ["O", 0.2023, 0.9395, 0.753], ["O", 0.0034, 0.5539, 0.2999], ["O", 0.4489, 0.2802, 0.2391], ["Si", 0.5878, 0.3715, 0.6449], ["O", 0.9954, 0.9301, 0.9821], ["Zr", 0.9284, 0.0335, 0.5269], ["Si", 0.6418, 0.366, 0.0117], ["Si", 0.772, 0.8905, 0.3221], ["O", 0.6377, 0.8982, 0.2987], ["O", 0.7899, 0.5467, 0.1775], ["Zr", 0.0459, 0.5772, 0.4778], ["N", 0.2297, 0.6831, 0.7681], ["O", 0.1004, 0.1938, 0.177], ["Si", 0.8713, 0.6905, 0.8421], ["O", 0.993, 0.0386, 0.3504], ["Zr", 0.0723, 0.7704, 0.9621], ["Si", 0.7726, 0.4516, 0.4672], ["O", 0.6618, 0.4236, 0.7511], ["O", 0.7287, 0.5869, 0.4706], ["N", 0.927, 0.7042, 0.542], ["N", 0.3617, 0.1331, 0.6378], ["Zr", 0.3853, 0.5738, 0.7213], ["N", 0.0035, 0.7245, 0.7804], ["Zr", 0.3993, 0.7729, 0.0275], ["O", 0.0845, 0.4954, 0.626], ["Si", 0.7961, 0.7086, 0.4858], ["N", 0.7854, 0.8063, 0.8522], ["Si", 0.414, 0.5109, 0.0163], ["Zr", 0.1311, 0.5461, 0.7986], ["N", 0.9051, 0.3517, 0.7629], ["O", 0.1359, 0.7406, 0.5525], ["O", 0.7825, 0.3865, 0.3401], ["N", 0.3294, 0.3856, 0.0124], ["Zr", 0.18, 0.6039, 0.1621], ["Si", 0.2645, 0.8242, 0.8007], ["O", 0.4322, 0.5952, 0.8987], ["O", 0.7104, 0.8065, 0.5385], ["N", 0.9433, 0.3671, 0.1763], ["O", 0.6596, 0.1293, 0.3221], ["O", 0.8573, 0.1965, 0.5381], ["Si", 0.4224, 0.1936, 0.3525], ["Zr", 0.341, 0.298, 0.5643], ["O", 0.7978, 0.9782, 0.4286], ["O", 0.8299, 0.1571, 0.8951], ["N", 0.5514, 0.8362, 0.949], ["O", 0.0575, 0.7471, 0.1441], ["O", 0.5446, 0.464, 0.0424], ["N", 0.0565, 0.3385, 0.4044], ["N", 0.3714, 0.8976, 0.1591], ["Zr", 0.0045, 0.3167, 0.5853], ["O", 0.5986, 0.8466, 0.7127], ["O", 0.8575, 0.8994, 0.207], ["Si", 0.9377, 0.2356, 0.8496], ["Si", 0.3088, 0.3274, 0.8738], ["Si", 0.0172, 0.7757, 0.6357], ["N", 0.6037, 0.2295, 0.967], ["O", 0.0093, 0.1375, 0.7688], ["N", 0.5326, 0.0488, 0.7912], ["O", 0.3153, 0.1272, 0.1401], ["O", 0.8227, 0.573, 0.7836], ["O", 0.0089, 0.2725, 0.9675], ["Si", 0.6784, 0.9176, 0.6222], ["Zr", 0.8645, 0.9793, 0.8506], ["Si", 0.5024, 0.1042, 0.6576], ["Zr", 0.7151, 0.1254, 0.0682], ["O", 0.3171, 0.8276, 0.3989], ["N", 0.2731, 0.4448, 0.7876], ["O", 0.8092, 0.7515, 0.3457], ["O", 0.4316, 0.2669, 0.8356], ["O", 0.9166, 0.6677, 0.9795], ["N", 0.677, 0.3654, 0.5287], ["N", 0.5593, 0.0519, 0.1354], ["O", 0.9992, 0.9158, 0.6383], ["O", 0.4984, 0.2327, 0.4626], ["O", 0.5883, 0.2218, 0.658], ["N", 0.4569, 0.4284, 0.6311], ["Si", 0.8056, 0.4088, 0.2029], ["Si", 0.4194, 0.0358, 0.1036], ["Si", 0.5001, 0.1572, 0.8954], ["Zr", 0.189, 0.1194, 0.718], ["N", 0.8931, 0.1303, 0.1272], ["O", 0.5924, 0.0239, 0.5644], ["O", 0.7879, 0.9892, 0.6709], ["O", 0.7538, 0.4208, 0.9434], ["N", 0.2882, 0.2418, 0.3884], ["N", 0.438, 0.0394, 0.3395], ["O", 0.4142, 0.0642, 0.9645], ["Si", 0.3297, 0.9377, 0.3039], ["Si", 0.9855, 0.2426, 0.1055], ["O", 0.2009, 0.6283, 0.3767], ["O", 0.2448, 0.8244, 0.9493], ["Si", 0.6955, 0.8368, 0.9703], ["Zr", 0.2965, 0.2934, 0.1689], ["Zr", 0.1316, 0.1598, 0.3712], ["Zr", 0.9945, 0.0032, 0.1742], ["O", 0.3483, 0.6572, 0.5606], ["O", 0.1794, 0.2855, 0.6317], ["O", 0.1638, 0.4299, 0.2076], ["O", 0.7124, 0.3284, 0.1334]]}, "notes_on_the_results": {"known_limit": "Against 12 measured cases on GaN and SiC, ten of this method's conduction edges were within about 0.8 eV, as often high as low. MgO's was about 3 eV too low, and that of an oxide of Al and Ti 1.5 eV too high. So a change in the barrier for electrons between insulators was no better than predicting none. "}, "run_times": ["r²SCAN and HSE06 on the channel's crystal in our DFT code (8 atoms): 8 s on 16 vCPUs (Intel Xeon).", "melt, quench and vibrations of the glass with PET-MAD, 6 runs (115 atoms): 2,678 to 3,221 s each on 4 vCPUs (AMD EPYC).", "r²SCAN relaxation of the glass in our DFT code, 6 runs (115 atoms): 115 to 345 s each on 16 vCPUs (AMD EPYC).", "levels of the glass in our DFT code, once with HSE06 and twice with dielectric-dependent PBE0, 6 runs (115 atoms): 220 to 554 s each on 16 vCPUs (AMD EPYC, Intel Xeon).", "melt and quench of the insulator on the channel with PET-MAD, 10 runs (288 atoms): 676 to 1,697 s each on 16 vCPUs (AMD EPYC, Intel Xeon).", "r²SCAN relaxation of the stack in our DFT code, 10 runs (384 atoms): 185 to 578 s each on 16 vCPUs (AMD EPYC, Intel Xeon)."]}